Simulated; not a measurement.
{"formula": "LiSrPuCl6", "space_group": "P-31c", "property": "refractive index and optical absorption", "method": {"name": "r²SCAN+rVV10 by independent particles, moved to HSE06's gap, without excitons, local fields, phonons or spin–orbit coupling", "program": "dft", "known_error": "We have no test on magnets, and in our tests on 54 other crystals with direct gaps over 1.2 eV, it missed the refractive index measured below the gap by 3% on average."}, "notes": ["Spin–orbit coupling, which is left out, splits a partly filled f shell, and may change the gap and this spectrum markedly.", "The onsets share the error of HSE06's gap. We have no test on such magnets, and in our tests on four magnetic dioxides of actinides HSE06 missed the measured gap by 0.3 eV on average.", "The remaining notes are on the crystal's structure and ground state.", "A partly filled 5f shell has several states in r²SCAN, and a calculation can end in one that is up to 0.1 eV per atom above the lowest, with another gap and another ranking of the magnetic orders.", "r²SCAN puts the filled 5f levels of plutonium too high and the empty ones too low, so the real gap may be much wider than r²SCAN's, as it was by 1.5 to 2 eV in our tests of three dioxides.", "With spin–orbit coupling a gap in r²SCAN+rVV10 is usually too narrow, so it needn't be nearer the real one than the gap without.", "r²SCAN+rVV10 can choose the wrong magnetic order, or give one to a crystal that really has none."], "caution": "Some of these results are doubtful; see the notes after them.", "structure": {"cell": {"a": 6.758, "c": 12.477}, "sites": [["Li", "2c", "1/3", "2/3", 0.25], ["Sr", "2b", 0, 0, 0], ["Pu", "2d", "2/3", "1/3", 0.25], ["Cl", "12i", 0.0175, 0.3614, 0.1312]], "relaxed_in": "r²SCAN+rVV10", "starting_structure": "a calculated one from the Alexandria database"}, "values": {"refractive_index_at_long_wavelengths": 1.67, "electronic_permittivity": 2.77, "refractive_index_at_589_nm": 1.68, "refractive_index_at_589_nm_by_polarisation": {"across c": 1.69, "along c": 1.67}, "birefringence_at_long_wavelengths": 0.023, "birefringence_at_589_nm": 0.025, "abbe_number": 54, "onset_of_direct_absorption_at_1_per_μm_eV": 5.91, "onset_above_band_gap_eV": 2.25, "onset_of_direct_absorption_at_10_per_μm_eV": 6.2, "direct_absorption_at_589_nm_per_μm": 0, "efficiency_of_an_ideal_solar_cell_0.5_μm_thick_by_direct_absorption_percent": 0.1}, "ground_state": {"method": "r²SCAN+rVV10", "program": "dft", "energy_above_hull_meV_per_atom": 59, "magnetic_order": "ferromagnetic", "kind_of_order_is_decided_in_this_method": false}, "notes_on_the_results": {"notes": ["Every transition is moved up by 2.55 eV, which makes the least direct gap 3.68 eV, as in HSE06. The band gap in HSE06 is 3.66 eV, and without phonons nothing is absorbed between the two.", "The transition across r²SCAN+rVV10's least direct gap, at M, is forbidden or nearly so: its Kane energy 2|p|²/m is under 0.01 eV. No transition at that point up to 3.0 eV higher has a mean Kane energy of 1 eV.", "Direct absorption that is under 1 per μm, but can still matter in a thick piece, begins at the least direct gap of 3.68 eV.", "Some polarisation reaches 1 per μm at 3.98 eV, but from 4.01 to 5.90 eV none does, and only at 6.11 eV do they all. By axis, it is first reached at 5.90 eV across c and 5.93 eV along c. In between, the strongest absorption falls back to 0.00 per μm, at 4.20 eV.", "Up to 11 eV, the mean ε₂, smoothed by 0.1 eV, has peaks of 1.1 at 6.5 eV, 0.88 at 7.0 eV, 0.79 at 8.4 eV and 4.6 at 10.7 eV.", "The shift exceeds the gap that it corrects, so the strength of the absorption near the edge is uncertain. Where that absorption is strong, the index is uncertain too, even at long wavelengths. In a magnet one shift for all transitions is crude, and those within an ion's own shell, which colour many such crystals, are missing. Its magnetic order, with its orbitals, has less symmetry than the given structure, and so adds to any difference between polarisations. Domains, or warmth, would average that part out. With Pu, spin–orbit coupling could lower the edge by anything from almost nothing to about 1.2 eV, and no value from this spectrum is corrected for that. If p, d or f levels of Pu form a band edge, spin–orbit coupling mixes them, which can brighten a weak or forbidden transition, though not one that parity forbids, and can shrink the spread between polarisations. r²SCAN+rVV10 misplaces the f levels of Pu, so the transitions from or to them are unreliable.", "A weaker band lies below the main absorption, and the onset at 1 per μm may be either's.", "The remaining notes are on the crystal's structure and ground state.", "The ground state's moments on plutonium are the spins alone, without the orbital moments that spin–orbit coupling brings. The real moments on plutonium, and their order, may be quite different, or they may vanish.", "The magnetic order is undecided, since the lowest states are too close to rank with confidence.", "A distortion to a lower symmetry strains the crystal by up to 0.5% and shifts atoms by up to 0.01 Å, which is averaged out in the structure that is given."]}, "run_times": {"this_property": ["HSE06 single point with band energies, 2 runs (18 atoms, 18 k-points, bands at 4 k-points, spin-polarised): 5.7 to 15 min each on 16 vCPUs (Intel Xeon).", "PBEsol+U single point, 2 runs (18 atoms, 9 k-points, spin-polarised): 37 s to 2.3 min each on 4 vCPUs (Intel Xeon).", "PBEsol+U search for the lowest filling of the orbitals (18 atoms, 9 k-points, spin-polarised, light settings): 6.7 min on 4 vCPUs (Intel Xeon).", "r²SCAN+rVV10 single point with independent-particle optics, 2 runs (18 atoms, 96 k-points, spin-polarised): 3.5 min (1 k-point for the optics, 62 empty bands) and 18 min (122 empty bands, k·p interpolation between the k-points) on 16 vCPUs (Intel Xeon).", "Together these used 12 vCPU-hours."]}}